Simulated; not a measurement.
{"formula": "MgBi2", "space_group": "C2/m", "property": "relaxed structure and formation energy", "method": {"name": "r²SCAN+rVV10", "program": "our DFT code"}, "notes": ["The values with spin–orbit coupling rest on a further run, with no atom moved. All the others leave it out. In our tests on six compounds, our DFT code and VASP differed by 0.01 eV per atom on average in the coupling's effect on the formation energy.", "The hull is built from a list of measured and predicted phases of these elements, in the same method. Most of those were relaxed by a learned potential and then loosely by DFT, which in a few left the potential's cell as it was.", "Without spin–orbit coupling, which lowers free atoms of Tl, Pb, Bi and Po, the cohesive energy is too high.", "The states at the Fermi level are averaged over about 0.1 eV.", "A label such as Bi1 counts that element's sites, in the structure's order.", "The formation energy is relative to hcp Mg and rhombohedral Bi."], "caution": "Some of these results are doubtful; see the notes after them.", "values": {"formation_energy_eV_per_atom": -0.062, "energy_above_hull_meV_per_atom": 110, "cohesive_energy_eV_per_atom": 2.37, "band_gap_eV": 0.0, "states_at_fermi_level_per_eV_per_atom": 0.39, "unenhanced_sommerfeld_coefficient_mJ_per_K2_per_mol_of_atoms": 0.92, "density_g_per_cm3": 8.44, "volume_Å3_per_atom": 28.99, "magnetic_order": "none", "formation_energy_with_spin_orbit_eV_per_atom": -0.047, "band_gap_with_spin_orbit_eV": 0.0, "states_at_fermi_level_with_spin_orbit_per_eV_per_atom": 0.4, "dimensions_of_bonding": 3, "is_polar": false, "nearest_neighbours_Å": {"Mg–Bi": 3.06, "Bi–Bi": 3.15}, "neighbours": {"Mg": "7 Bi at 3.06 to 3.46 Å and 5 Mg (2 at 3.39, 1 at 3.41 and 2 at 3.46 Å)", "Bi1": "3 Mg (2 at 3.06 and 1 at 3.08 Å) and 7 Bi at 3.15 to 3.75 Å", "Bi2": "6 Bi at 3.15 to 3.68 Å and 4 Mg (2 at 3.17 and 2 at 3.46 Å)"}, "lowest_mixture_of_other_formulas": [{"formula": "Mg3Bi2", "space_group": "P-3m1", "share_of_atoms": 0.556, "formation_energy_eV_per_atom": -0.31, "structure_is_from": "the Materials Project"}, {"formula": "Bi", "share_of_atoms": 0.444}], "energy_above_that_mixture_meV_per_atom": 110}, "structure": {"cell": {"a": 12.838, "b": 3.385, "c": 8.122, "beta": 99.77}, "sites": [["Mg", "4i", 0.1334, 0, 0.0068], ["Bi", "4i", 0.2502, 0, 0.7058], ["Bi", "4i", 0.4968, 0, 0.7171]], "relaxed_in": "r²SCAN+rVV10", "before_relaxation": {"source": "a calculated one from the Materials Project", "space_group": "C2/m", "cell": {"a": 13.076, "b": 3.39, "c": 8.308, "beta": 106.1}, "sites": [["Mg", "4i", 0.1421, 0, 0.0184], ["Bi", "4i", 0.213, 0, 0.6881], ["Bi", "4i", 0.4726, 0, 0.7343]]}}, "notes_on_the_results": {"notes": ["DFT reaches this structure both by itself and after a learned potential has taken the relaxation's first steps. No distortion of lower symmetry was looked for, except any that an order of spins or orbitals brings, so the crystal may be unstable against one.", "The crystal's relaxation moved far from the starting structure.", "The crystal's strongest bonds, judged by their lengths, formed layers before its relaxation, and now form a three-dimensional network. A bond that joins them, Bi–Bi, has shortened from 4.15 to 3.54 Å.", "Another structure of this formula, one from the Materials Project in space group C2/m too but with its atoms arranged differently, lies 18 meV per atom above the crystal.", "No moments survive from a start with parallel spins."], "on_the_method": {"known_error": "On compounds with a large volume per atom in our tests, it missed measured formation enthalpies by 0.06 eV per atom and volumes by 1.7% on average. Its competing phases and elements may have used any of our builds. Put on one zero, their energies agreed within 0.13 meV per atom in nine of ten, but about one magnetic run in fifty ended in another state."}}, "run_times": {"relaxation_and_ground_state": ["The learned potential PET-MAD, first guess at the structure, which DFT may not use (6 atoms): 14 s on 4 vCPUs (AMD EPYC).", "Our DFT code, r²SCAN+rVV10 single point, 3 runs (6 atoms): from 15 s to 30 s (both of those: 60 k-points, spin-polarised) on 4 vCPUs (Intel Xeon), summing to 61 s.", "Our DFT code, r²SCAN+rVV10 single point (6 atoms, 200 k-points, spin-polarised, light settings): 10 s on 16 vCPUs (Intel Xeon).", "Our DFT code, r²SCAN+rVV10 relaxation, 4 runs (6 atoms): from 12 s (108 k-points, 8 steps) to 26 s (540 k-points, 8 steps) on 16 vCPUs (Intel Xeon), summing to 79 s.", "Our DFT code, r²SCAN+rVV10 single point with band energies (6 atoms, 240 k-points, bands at 327 k-points): 13 s on 16 vCPUs (Intel Xeon).", "Our DFT code, r²SCAN+rVV10 single point with density of states (6 atoms, 144 k-points, 1,152-point k-mesh for the density of states): 21 s on 16 vCPUs (Intel Xeon).", "Our DFT code, r²SCAN+rVV10+SOC single point with density of states (6 atoms, 144 k-points, 1,152-point k-mesh for the density of states): 20 s on 16 vCPUs (Intel Xeon).", "Together these used 43 vCPU-minutes."]}}